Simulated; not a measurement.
{"property": "capture of carriers at a defect's level", "host": "α-quartz SiO₂", "formula": "SiO2", "space_group": "P3_221", "defect": "F on a site of O next to a vacancy of O", "symbol": "F_O–v_O", "level": "(+2/+1)", "method": "Every value is calculated by DFT, and not measured, in our plane-wave PAW DFT code. Each is under its method's name: the screened hybrid HSE06; DD-r²SCAN, which is r²SCAN with a share of 1/ε∞ = 0.417 of unscreened exact exchange; the middle-range hybrid HISS; or plain r²SCAN, whose gap is too narrow. The cell has 144 sites, on r²SCAN's lattice, with one mean-value k-point and smooth cutoffs centred on 510 eV (HSE06 and HISS) and 570 eV (DD-r²SCAN and r²SCAN). Each charge's start came from a search of many sites, shapes and spins in r²SCAN and HSE06, on an earlier build. HSE06 relaxed those starts. To find two states that a downhill path joins, one charge's structure is then given the other charge and relaxed. Each method relaxed both states at those spins, and followed each along the line through the minima, with closed shells kept unpolarised. Lower electronic states were searched for at both minima's structures, and not at the other points. The points take a looser SCF tolerance than the default, which moved a test's energy by under 0.2 meV. Where the carrier leaves its orbital on the defect, the difference of the two curves is extended as a straight line. Levels have Kumagai and Oba's correction (Phys. Rev. B 89, 195205), and count from that method's own band edges. The ions beyond the cell are added, as a second vibration that a point charge displaces, to the relaxation energies, Huang–Rhys factors, light, barriers and cross-sections. Cross-sections follow Alkauskas, Yan and Van de Walle (Phys. Rev. B 90, 075202), on each method's anharmonic curves. All take HSE06's electron–phonon coupling with the bands within 26 meV of the edge, uncorrected for the cell's charge, and a point charge's Sommerfeld factor at HSE06's harmonic mean mass. That analysis is by our own code. There is no spin–orbit coupling, dispersion term, vibrational entropy or narrowing of the gap by vibrations.", "lab_check": {"result": "This kind missed most of the marks that were set before it was compared with measurements. Only its levels passed. The figures are HSE06's, mostly for Si, Ge and GaN, and no gate oxide or silicon nitride was checked.", "levels": "Passed in HSE06 and DD-r²SCAN, and missed in the other two. 55 of 57 were found, and missed by 0.13 eV on average (10% of the gap), and by up to 0.67. DD-r²SCAN's missed by 0.13, HISS's by 0.18 and r²SCAN's by 0.28. Differences within a host missed by 0.14 eV, which is 90% of their mean size, though those over 0.2 eV had the right sign in 93% of pairs. The only three in oxides (Ga₂O₃ and ZnO) were all about 0.4 eV too shallow (34 to 71% of their depth). HSE06's gaps of GaN and AlN are 8% too narrow, and the other hybrids' 5 to 16% too wide. Oxides' gaps may be further off.", "relaxation_energies": "Missed. 20 were too large by 0.17 eV on average (53% of the measured mean), as an offset and not a factor, and the other hybrids' were larger still. In GaN about 0.07 eV of that comes from how the measured ones are defined. Changes within a host were good to 28%, and those over 0.1 eV had the right sign in 96% of pairs. Ten phonon energies were 37% too low, largely as they leave out the ions beyond the cell.", "light": "Missed. All 16 energies were too low, by 0.45 eV on average (17%; DD-r²SCAN's missed by 12% and HISS's by 11%) and by up to 1.3 in ZnO, though changes over 0.2 eV within a host all had the right sign. Ten widths in GaN were within 11% on average, but their order was unreliable.", "cross_sections": "Missed badly. 30 of 44 got a value. The 16 that release under three times their relaxation energy were off by a median factor of 10, and by up to 10⁵. The other 14 were off by a median factor of about 6,000, and by up to 10¹⁰ or more, nearly all too low, as were all 7 at attractive centres.", "barriers": "Missed. The cross-sections' own had a value for only 11, which missed by 0.02 eV on average, or as much as their size. Of the 16 classical barriers on the curves, 8 were under 0.1 eV, and the rest were 0.12 to 2.3 eV. So a high barrier or a small cross-section here doesn't show that the real capture is slow."}, "known_error": "A random sample, of 69 levels of 25 defects, was repeated in HSE06 in a cell about twice as large, at one k-point. In gaps over 2 eV the levels moved by 0.3% of the gap on average, the relaxation energies by 1.5% of their mean and the barriers by 5% of theirs. In narrower gaps those were 1.3%, 7% and 27%, the last mostly in a few cases. Cross-sections typically moved under twofold, but at worst by over 10⁵ (in Ge). By the later, fuller set of those repeats, about one in nine distances between the minima, and one in seven Huang–Rhys factors, moved by 10% or more. Searching 26 crossings in all coordinates changed their barriers by about 20% of their mean, and lowered 5 by over 0.1 eV. In a small cell, VASP's HSE06 repeated 172 sums of the two relaxation energies to 0.3% of their mean in the wider gaps, and to 0.5% in the narrower. In one more it ended in another electronic state, and was 55% higher. A barrier that rests on an extended curve is rough. Searching 61 defects again, with three times the random moves, found a lower state at 7 of their 183 stable charges (4%).", "definitions": "Q is the mass-weighted distance along the straight line from the higher charge's minimum (x = 0) to the lower's (x = 1). A charge's relaxation energy is its energy at the other's structure above its own minimum. Its phonon energy is from the cell's curvature along Q about that minimum, and its Huang–Rhys factor counts the phonons in its relaxation. A barrier on the curves is the least classical energy at which the two states meet, with the carrier at its band's edge. Tunnelling or a crossing off the line can make a real activation energy far lower, and a repulsive centre's field adds to it. Marcus's is (released − λ)²/4λ, for the mean relaxation energy λ, where the two are within twofold. A capture is inverted if it releases more than the final charge's relaxation energy. Light's energies are vertical ones, between the level and that band's edge. They're given where they lie in the gap and both charges keep the carrier on the defect, and don't show that it glows. A width is at half height, for a Gaussian. It takes one vibration along the line for all those in the cell, and so is narrower than they would give wherever soft and stiff ones both take part. A cross-section is for direct capture by many phonons alone, into one final structure, and is the coefficient over √(3kT/m), with the density-of-states mass. It leaves out capture through excited or hydrogen-like states, other vibrations, Auger capture and light, so a real one can be far larger. The carrier is taken to be in its band, though many oxides trap holes by themselves. A host's atom between the sites, with an empty site beside it, has sometimes just swung aside by about 1 Å, with its bonds whole. A small v is a vacancy.", "notes_with_values_in_HSE06_unless_they_name_another_method": ["Some of these results are doubtful; see the notes after them."], "band_gap_eV": {"HSE06": 7.82, "DD-r²SCAN": 10.58, "HISS": 8.97, "r²SCAN": 6.61}, "level_above_valence_band_eV": {"HSE06": 0.0, "DD-r²SCAN": 1.75, "HISS": 0.64, "r²SCAN": -0.71}, "distance_between_the_minima_u½Å": {"HSE06": 4.05, "DD-r²SCAN": 5.36, "HISS": 4.53, "r²SCAN": 3.94}, "longest_move_of_an_atom_Å": {"HSE06": 0.44, "DD-r²SCAN": 0.57, "HISS": 0.5, "r²SCAN": 0.42}, "part_of_each_relaxation_energy_from_ions_beyond_the_cell_eV": 0.33, "states": [{"charge": 2, "net_spin_μB": 1, "structure_in_HSE06": "One F lies on a 2-fold site of O, with 2 Si at 1.70 to 1.82 Å. A 2-fold site of O is empty, 2.60 Å from the F.", "relaxation_is_a_rough_one_from_an_extended_curve_in": "HSE06, HISS and r²SCAN", "relaxation_energy_eV": {"HSE06": 1.88, "DD-r²SCAN": 2.15, "HISS": 2.04, "r²SCAN": 1.55}, "phonon_energy_meV": {"HSE06": 25, "DD-r²SCAN": 20, "HISS": 23, "r²SCAN": 25}, "Huang_Rhys_factor": {"HSE06": 65.0, "DD-r²SCAN": 92.0, "HISS": 77.0, "r²SCAN": 52.0}}, {"charge": 1, "net_spin_μB": 0, "structure_in_HSE06": "One F lies on a 2-fold site of O, with 2 Si at 1.72 to 1.84 Å. A 2-fold site of O is empty, 2.53 Å from the F. Of the host's other atoms, these have drawn together: Si–Si from 3.06 to 2.44 Å.", "relaxation_energy_eV": {"HSE06": 2.77, "DD-r²SCAN": 3.32, "HISS": 3.12, "r²SCAN": 2.61}, "phonon_energy_meV": {"HSE06": 46, "DD-r²SCAN": 43, "HISS": 46, "r²SCAN": 45}, "Huang_Rhys_factor": {"HSE06": 56.0, "DD-r²SCAN": 72.0, "HISS": 63.0, "r²SCAN": 53.0}}], "electron_capture": {"reaction": "F_O–v_O(+2) + e⁻ → F_O–v_O(+1)", "centre": "attractive", "energy_released_eV": {"HSE06": 7.82, "DD-r²SCAN": 8.84, "HISS": 8.33, "r²SCAN": 7.32}, "barrier_rests_on_an_extended_curve_in": "HSE06, DD-r²SCAN, HISS and r²SCAN", "barrier_on_the_curves_eV": {"HSE06": "over 2.5", "DD-r²SCAN": "over 2.5", "HISS": "over 2.5", "r²SCAN": "over 2.5"}, "Marcus's_barrier_eV": {"HSE06": "over 2.5", "DD-r²SCAN": "over 2.5", "HISS": "over 2.5", "r²SCAN": "over 2.5"}, "emitted_light_eV": {"HSE06": 5.05, "DD-r²SCAN": 5.51, "HISS": 5.21, "r²SCAN": 4.7}, "its_width_at_0_K_eV": {"HSE06": 0.8, "DD-r²SCAN": 0.76, "HISS": 0.8, "r²SCAN": 0.78}, "doubts_on_the_cross_section": "An attractive centre often captures much faster through its hydrogen-like states.", "direct_multiphonon_cross_section_at_300_K_cm²": {"HSE06": "under 1e-24", "DD-r²SCAN": "under 1e-24", "HISS": "under 1e-24", "r²SCAN": "under 1e-24"}, "in_HSE06": {"coupling_eV_per_u½Å": 0.16, "coupling_taken_at": "F_O–v_O(+2)", "Sommerfeld_factor_at_300_K": 51.0}}, "hole_capture": {"reaction": "F_O–v_O(+1) + h⁺ → F_O–v_O(+2)", "centre": "repulsive", "energy_released_eV": {"HSE06": 0.0, "DD-r²SCAN": 1.75, "HISS": 0.64, "r²SCAN": -0.71}, "barrier_rests_on_an_extended_curve_in": "HSE06", "barrier_on_the_curves_eV": {"DD-r²SCAN": 0.03}, "Marcus's_barrier_eV": {"HSE06": 0.58, "DD-r²SCAN": 0.09, "HISS": 0.36, "r²SCAN": 0.93}, "absorbed_light_that_frees_the_carrier_eV": {"HSE06": 2.77, "DD-r²SCAN": 5.07, "HISS": 3.76, "r²SCAN": 1.9}, "no_cross_section": "No usable electron–phonon coupling was obtained."}, "agreement_between_methods": {"the_level_lies": {"in the gap's lower half": "HSE06, DD-r²SCAN and HISS", "outside the gap": "r²SCAN"}, "the_lower_barrier_on_the_curves_is": {"the hole's": "HSE06, DD-r²SCAN, HISS and r²SCAN"}, "the_electron's_capture_is": {"inverted": "HSE06, DD-r²SCAN, HISS and r²SCAN"}, "the_hole's_capture_is": {"not inverted": "HSE06, DD-r²SCAN, HISS and r²SCAN"}, "range_of_λ_among_the_hybrids_as_percent_of_its_mean": 16}, "atoms_in_HSE06": {"orbital_that_takes_the_carrier": "By Löwdin's projections at x = 0.5 and one k-point, which can make like atoms differ, it has 40% on Si1 (mostly p), 18% on Si3 (mostly p), 8% on O1 (mostly p), 7% on O2 (mostly p), 6% on O5 (mostly p) and 6% on O3 (mostly p), and 1% on the half of the atoms that is furthest from the defect.", "bonds_and_near_distances_that_change_most_Å_from_+2_to_+1": ["Si1–Si3 3.199 → 2.438", "Si1–F1 1.703 → 1.836", "Si2–F1 1.820 → 1.722", "Si3–O2 1.551 → 1.606", "Si3–O4 1.563 → 1.610", "Si4–O5 1.668 → 1.623"], "shortest_distances_between_a_vacancy's_neighbours_Å": ["Si–Si 3.20 → 2.44 (3.06 in the perfect crystal)"], "columns": "atom | place at x = 0, in Å from the defect's middle | move to x = 1, in Å | moments at x = 0 and 1, in μB | Bader charges likewise", "nearest_atoms": ["F1 | -0.89 -0.28 -0.91 | 0.07 -0.01 0.03 | 0.05 0.00 | -0.91 -0.91", "Si1 | 0.14 0.87 -0.18 | 0.25 -0.13 0.23 | 0.50 0.00 | 2.62 2.07", "Si2 | -1.04 -1.54 -2.20 | 0.02 0.07 0.09 | 0.00 0.00 | 3.34 3.35", "Si3 | 1.51 -1.38 1.63 | -0.13 0.35 -0.23 | 0.16 0.00 | 3.17 2.98", "O1 | -0.81 1.79 0.63 | 0.18 -0.07 0.10 | 0.07 0.00 | -1.64 -1.67", "O2 | 0.31 -1.51 2.60 | 0.01 0.03 -0.08 | 0.04 0.00 | -1.66 -1.67", "O3 | 0.98 1.45 -1.38 | 0.12 -0.05 0.15 | 0.06 0.00 | -1.65 -1.66", "O4 | 2.86 -0.86 2.21 | -0.09 0.11 -0.07 | 0.02 0.00 | -1.66 -1.67", "O5 | 1.50 -2.23 0.31 | 0.01 0.04 -0.02 | 0.04 0.00 | -1.66 -1.68", "Si4 | 2.47 -3.42 -0.34 | -0.03 0.04 0.03 | 0.00 0.00 | 3.35 3.35"]}, "curves_in_HSE06": {"columns": "x | Q in u½Å | the cell's energy in eV above its own minimum, of F_O–v_O(+2) | of F_O–v_O(+1). Brackets mark a point that the curve leaves out, as one charge's electrons are changing their state there or before it, and a dash one that wasn't obtained.", "points": ["-1.45 | -5.89 | 2.603 | (8.096)", "-1.08 | -4.39 | 1.416 | (6.845)", "-0.71 | -2.89 | 0.602 | 5.384", "-0.33 | -1.34 | 0.130 | 3.764", "0.00 | 0.00 | 0.000 | 2.442", "0.25 | 1.01 | 0.078 | 1.542", "0.50 | 2.03 | 0.322 | 0.776", "0.75 | 3.04 | (0.703) | 0.222", "1.00 | 4.05 | (0.915) | 0.000", "1.21 | 4.89 | (1.110) | 0.199", "1.35 | 5.47 | (1.532) | 0.634", "1.50 | 6.08 | (2.325) | 1.441", "1.64 | 6.66 | (3.523) | 2.651"]}, "host_crystal": {"primitive_cell_Å": ["4.9192 0.0000 0.0000", "-2.4596 4.2602 0.0000", "0.0000 0.0000 5.4160"], "supercell_matrix": [[-2, 1, 0], [-2, -3, 0], [2, 1, 2]], "nearest_image_Å": 13, "means_over_directions_in_r²SCAN": {"optical_permittivity": 2.4, "static_permittivity": 4.5, "mean_longitudinal_optical_phonon_meV": 124}, "masses_of_one_band_and_valley_in_HSE06": {"electron": {"density_of_states": 0.49, "harmonic_mean": 0.49}, "hole": {"density_of_states": 4.2, "harmonic_mean": 3.0}}}, "notes_on_the_results": {"notes_with_values_in_HSE06_unless_they_name_another_method": ["This F_O–v_O(+2) lies 1.13 eV above the lowest that was found at that charge, and so is metastable. The level between the two charges' lowest states is at 1.13 eV from the valence band's edge.", "F_O–v_O(+2) is never the lowest charge (a negative U), by at least 0.83 eV: +3 and +1 are equal at 1.97 eV from the valence band's edge.", "In the search for starts this pair at +2 lay above its separated parts at every Fermi level, so there it isn't bound, and would last only while they can't move.", "In HSE06 the carrier changes its orbital on the defect between the minima. The curves keep to one orbital, so barriers beyond that change are less sure.", "In r²SCAN the level lies outside the gap, so one of the two charges would give up its carrier to a band.", "A level that involves a strongly relaxed state can depend on the cell. "]}, "run_times": ["HSE06 relaxation and search for lower electronic states in our DFT code, 4 runs (143 atoms): 16 to 27 s each on one H100.", "HSE06 in our DFT code: both charges' relaxations, the points of both curves, and the searches for lower electronic states (143 atoms): 125 s on one H100.", "HSE06 relaxation of the perfect supercell, and band edges in the primitive cell, in our DFT code (144 atoms): 15 s on one H200.", "HSE06 electron–phonon couplings with the band edges in our DFT code (143 atoms): 76 s on one H100.", "DD-r²SCAN in our DFT code: both charges' relaxations, the points of both curves, and the searches for lower electronic states (143 atoms): 193 s on one H100.", "DD-r²SCAN relaxation of the perfect supercell, and band edges in the primitive cell, in our DFT code (144 atoms): 16 s on one H200.", "HISS in our DFT code: both charges' relaxations, the points of both curves, and the searches for lower electronic states (143 atoms): 167 s on one H100.", "HISS relaxation of the perfect supercell, and band edges in the primitive cell, in our DFT code (144 atoms): 24 s on one H200.", "r²SCAN in our DFT code: both charges' relaxations, the points of both curves, and the searches for lower electronic states (143 atoms): 600 s on 32 vCPUs (AMD EPYC 9755).", "r²SCAN relaxation of the perfect supercell, and band edges in the primitive cell, in our DFT code (144 atoms): 10 s on 32 vCPUs (AMD EPYC)."]}